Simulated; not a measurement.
{"formula": "Pt12Cu3Ga", "space_group": "P4/mmm", "property": "orbital make-up of the electronic states", "method": {"name": "r²SCAN, with Löwdin's projections of the states", "program": "our DFT code", "known_error": "In our tests on 61 crystals, our DFT code and VASP agreed within 0.05 eV on a centre and 1 point on a share nine times in ten, but another choice of orbitals often changes a share by 10 to 60% of itself, and typically moves a centre by 0.1 eV, or by 0.3 for an early metal's d and 0.7 for a metal's p."}, "notes": ["Our DFT code projects the states on free atoms' orbitals, made orthogonal by Löwdin's method, and our own script averages over energy, so counts and shares are approximate.", "A shell's centre is the mean energy of the middle 80% of its filled states, over all its element's atoms, and its marks are the means around their 10% and 90% points. Its count includes its share of the bonds, so a formally empty shell has one too.", "Energies are from the Fermi level, and states are counted down to −12 eV, or −17 for Ga 4s and Ga 4p. A shell may have gaps between its marks, so its centre is a mean and needn't be a level. Weight in a distant band can pull a mark far out, and the centre too.", "Densities of states are of both spins, and are converged to about 5%, except beside narrow peaks and in dips. Those at the Fermi level are averaged over about 0.1 eV, so beside a steep edge they take in its tail.", "The rest of the states lies in shells that aren't named, such as most elements' outer s, or in no orbital, as between the atoms. Most metals' empty p shells aren't projected on, so their neighbours' counts and shares take in part of that weight.", "These states are calculated without spin–orbit coupling, which would split Pt 5d."], "structure": {"cell": {"a": 3.877, "c": 15.487}, "sites": [["Pt", "1a", 0, 0, 0], ["Pt", "1b", 0, 0, 0.5], ["Pt", "2g", 0, 0, 0.2488], ["Pt", "4i", 0, 0.5, 0.1242], ["Pt", "4i", 0, 0.5, 0.3735], ["Cu", "1c", 0.5, 0.5, 0], ["Cu", "2h", 0.5, 0.5, 0.2483], ["Ga", "1d", 0.5, 0.5, 0.5]], "relaxed_in": "r²SCAN", "starting_structure": "a calculated one from the Alexandria database"}, "values": {"filled_shells": {"Pt 5d": {"electrons_per_atom": 9.0, "centre_eV": -3.46, "lower_mark_eV": -6.0, "upper_mark_eV": -0.9}, "Cu 3d": {"electrons_per_atom": 9.7, "centre_eV": -2.34, "lower_mark_eV": -4.1, "upper_mark_eV": -0.9}, "Ga 4s": {"electrons_per_atom": 1.2, "centre_eV": -7.4, "lower_mark_eV": -10.0, "upper_mark_eV": -1.0}, "Ga 4p": {"electrons_per_atom": 2.2, "centre_eV": -5.1, "lower_mark_eV": -8.0, "upper_mark_eV": -1.8}}, "states_at_the_fermi_level_per_eV_per_atom": 0.8, "mean_states_per_eV_per_atom_in_ranges_from_the_fermi_level": {"−1.5 to 0 eV": 1.26, "−0.3 to 0 eV": 0.72, "0 to 0.3 eV": 0.81, "0 to 1.5 eV": 0.43}, "shares_at_the_fermi_level_percent": {"Pt 5d": 76, "Cu 3d": 7, "Ga 4s": 2, "Ga 4p": 1, "the rest": 14}, "states_at_the_fermi_level_per_eV_per_atom_of_its_element": {"Pt 5d": 0.81, "Cu 3d": 0.3, "Ga 4s": 0.23, "Ga 4p": 0.11}}, "ground_state": {"method": "r²SCAN", "program": "our DFT code", "energy_above_hull_meV_per_atom": 19, "magnetic_order": "none"}, "notes_on_the_results": {"notes": ["Within 1.5 eV of the Fermi level the density of states, per eV and atom and averaged over about 0.1 eV, is highest (2.10) at −0.90 eV. Within 1.5 eV of the Fermi level it is lowest (0.11) at the upper end of that range."]}, "run_times": {"this_property": ["Our DFT code, r²SCAN single point with density of states (16 atoms, 243 k-points, 1,445-point k-mesh for the density of states): 51 s on 16 vCPUs (Intel Xeon)."]}}